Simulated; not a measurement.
{"formula": "SmRu2CP", "space_group": "Cmcm", "property": "electric field gradients and quadrupole couplings", "method": {"name": "r²SCAN", "program": "our DFT code", "known_error": "In our tests on 74 crystals, 83 quadrupole couplings of various elements lay typically 10% from the measured ones, and within 25% four times in five, though small ones can be far off."}, "notes": ["The gradients are for atoms at rest. Vzz is the tensor's principal value of largest size. A coupling is the size of eQVzz/h, for the isotope's tabulated quadrupole moment Q (Stone, IAEA, INDC(NDS)-0833, 2021).", "In our tests on five metals of lanthanides with 4f in the core, each relaxed in both codes, our DFT code's and VASP's gradients at atoms other than the lanthanide and Pt differed by up to a quarter, and small ones and their asymmetries by more.", "Any hyperfine field from the 4f moments of Sm is left out.", "The remaining notes are on the crystal's structure and ground state.", "Sm is calculated as trivalent, with its 4f electrons held in the core, so their moment and levels are left out. Its PAW file is pslibrary's, regenerated with an added f projector that was set by agreement with VASP."], "caution": "Some of these results are doubtful; see the notes after them.", "structure": {"cell": {"a": 3.846, "b": 10.932, "c": 7.087}, "sites": [["Sm", "4c", 0, 0.454, 0.25], ["Ru", "8f", 0, 0.1663, 0.0541], ["C", "4a", 0, 0, 0], ["P", "4c", 0, 0.7301, 0.25]], "relaxed_in": "r²SCAN", "starting_structure": "a calculated one from the Materials Project"}, "values": {"sites": {"Sm": {"Vzz_1e21_V_per_m2": null}, "Ru": {"Vzz_1e21_V_per_m2": 4.92, "asymmetry": 0.85, "Vzz_axis": "towards a neighbouring C", "isotope": "101Ru", "quadrupole_coupling_size_MHz": 54.7, "highest_NQR_line_MHz": 14.8}, "C": {"Vzz_1e21_V_per_m2": -2.86, "asymmetry": 0.36}, "P": {"Vzz_1e21_V_per_m2": 0.32, "asymmetry": 0.58}}}, "ground_state": {"method": "r²SCAN", "program": "our DFT code", "energy_above_hull_meV_per_atom": 0, "magnetic_order_without_4f_moments": "none"}, "notes_on_the_results": {"notes": ["In 10²¹ V/m², Vzz comes out as +6.32 (asymmetry 0.21) at Sm. That isn't given as a value, since the 4f electrons are frozen as a round shell, which leaves out their own gradient.", "By Löwdin's projections, Ru's d orbitals hold 7.30 electrons, and dxy + dx²−y² − (dxz + dyz)/2 − dz² is +0.37, with z along the axis of Vzz. These counts move charge from anions to cations, so they compare only between sites with like neighbours, and to about 0.03 electron. A positive imbalance makes Vzz more positive, but uneven p orbitals, which aren't counted, often outweigh it.", "At C and P, a coarser mesh of k-points may change the gradient by up to a quarter, or by 0.04 × 10²¹ V/m² where it is small.", "Where the asymmetry is near 1, Vzz's sign and axis say little."]}, "run_times": {"this_property": ["Our DFT code, r²SCAN single point with electric field gradients, 2 runs (10 atoms): 11 s (1,344 k-points) and 22 s (2,688 k-points) on 16 vCPUs (AMD EPYC).", "Our DFT code, r²SCAN single point (10 atoms, 600 k-points): 30 s on 4 vCPUs (AMD EPYC).", "Together these used 11 vCPU-minutes."]}}